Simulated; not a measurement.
{"series": "β-Hydride elimination from X in Si(OMe)3X, in the gas", "what_changes": "the ligand X", "about": "These values are gathered from the members' own records, and the series may have further members that aren't given here. A pair of members is compared in the methods that have both. The methods disagree on it if two put it in opposite orders, each by more than any stated margin, and it's otherwise too close to tell if one is within that margin. Signs are counted likewise. A percentage is null where the mean size is within the margin. Agreement between methods doesn't show that they're right.", "quantities": [{"quantity": "the reaction's enthalpy at 298 K, in kJ/mol", "methods_and_checks": ["Single points, in Gaussian bases, on PBE0-D3(BJ) structures, with shared vibrational and spin–orbit terms. CCSD(T) is in a triple-zeta basis, with MP2's correction to quadruple zeta. A member may never have been made. The check that follows covers only the members that are marked as within it. On 16 measured enthalpies of reductive elimination (of H2, CH4, SiH4 or a halogen, mostly from groups 13 and 14), ωB97M-V is off by a mean of 11 kJ/mol (3.7%), and passes the marks that were set beforehand."], "members": [{"member": "SiEt(OMe)3 (X = Et)", "ωB97M-V": 138.1, "PBE0-D3(BJ)": 150.3, "r²SCAN-D4": 142.7, "ωB97M(2)": 136.7, "CCSD(T)": 131.1}, {"member": "Si(nPr)(OMe)3 (X = nPr, propyl)", "ωB97M-V": 127.2, "PBE0-D3(BJ)": 136.8, "r²SCAN-D4": 128.8, "ωB97M(2)": 126.2, "CCSD(T)": 121.9}, {"member": "Si(iPr)(OMe)3 (X = iPr, isopropyl)", "ωB97M-V": 123.7, "PBE0-D3(BJ)": 132.4, "r²SCAN-D4": 124.1, "ωB97M(2)": 122.2, "CCSD(T)": 118.1}, {"member": "Si(nBu)(OMe)3 (X = nBu, butyl)", "ωB97M-V": 129.9, "PBE0-D3(BJ)": 139.2, "r²SCAN-D4": 130.8, "ωB97M(2)": 128.7, "CCSD(T)": 124.6}, {"member": "Si(iBu)(OMe)3 (X = iBu, isobutyl)", "ωB97M-V": 119.7, "PBE0-D3(BJ)": 126.2, "r²SCAN-D4": 118.0, "ωB97M(2)": 117.9, "CCSD(T)": 114.9}, {"member": "Si(tBu)(OMe)3 (X = tBu, tert-butyl)", "ωB97M-V": 113.5, "PBE0-D3(BJ)": 118.6, "r²SCAN-D4": 110.5, "ωB97M(2)": 111.7, "CCSD(T)": 108.6}, {"member": "Si(vinyl)(OMe)3 (X = vinyl, vinyl)", "ωB97M-V": 188.7, "PBE0-D3(BJ)": 207.3, "r²SCAN-D4": 199.2, "ωB97M(2)": 182.9, "CCSD(T)": 181.2}, {"member": "Si(NHMe)(OMe)3 (X = NHMe, methylamido)", "ωB97M-V": 182.3, "PBE0-D3(BJ)": 191.6, "r²SCAN-D4": 186.8, "ωB97M(2)": 179.9, "CCSD(T)": 176.2}, {"member": "Si(NHEt)(OMe)3 (X = NHEt, ethylamido)", "ωB97M-V": 164.4, "PBE0-D3(BJ)": 171.1, "r²SCAN-D4": 165.4, "ωB97M(2)": 162.4, "CCSD(T)": 161.0}, {"member": "Si(NHiPr)(OMe)3 (X = NHiPr, isopropylamido)", "ωB97M-V": 155.8, "PBE0-D3(BJ)": 159.9, "r²SCAN-D4": 154.1, "ωB97M(2)": 154.2, "CCSD(T)": 153.6}, {"member": "Si(NMe2)(OMe)3 (X = NMe2, dimethylamido)", "note": "In PBE0-D3(BJ), the saddle keeps 1 stray imaginary mode, of up to 48i cm⁻¹, which pushing the atoms that way didn't remove.", "ωB97M-V": 170.0, "PBE0-D3(BJ)": 176.2, "r²SCAN-D4": 170.2, "ωB97M(2)": 167.1, "CCSD(T)": 164.5}, {"member": "Si(NEtMe)(OMe)3 (X = NEtMe, ethylmethylamido)", "ωB97M-V": 150.5, "PBE0-D3(BJ)": 154.0, "r²SCAN-D4": 146.9, "ωB97M(2)": 147.7, "CCSD(T)": 147.1}, {"member": "Si(NEt2)(OMe)3 (X = NEt2, diethylamido)", "ωB97M-V": 149.3, "PBE0-D3(BJ)": 152.8, "r²SCAN-D4": 145.1, "ωB97M(2)": 145.7, "CCSD(T)": 145.7}, {"member": "Si(NiPr2)(OMe)3 (X = NiPr2, diisopropylamido)", "ωB97M-V": 144.0, "PBE0-D3(BJ)": 144.0, "r²SCAN-D4": 135.8, "ωB97M(2)": 139.0, "CCSD(T)": 139.1}, {"member": "Si(OMe)4 (X = OMe, methoxo)", "ωB97M-V": 207.7, "PBE0-D3(BJ)": 211.4, "r²SCAN-D4": 212.8, "ωB97M(2)": 203.6, "CCSD(T)": 205.7}, {"member": "Si(OMe)3(OEt) (X = OEt, ethoxo)", "ωB97M-V": 184.8, "PBE0-D3(BJ)": 185.7, "r²SCAN-D4": 185.3, "ωB97M(2)": 181.4, "CCSD(T)": 185.9}, {"member": "Si(OMe)3(OiPr) (X = OiPr, isopropoxo)", "ωB97M-V": 172.7, "PBE0-D3(BJ)": 171.3, "r²SCAN-D4": 170.8, "ωB97M(2)": 170.3, "CCSD(T)": 175.7}, {"member": "Si(OMe)3(O2CH) (X = O2CH, formato)", "ωB97M-V": 88.1, "PBE0-D3(BJ)": 83.4, "r²SCAN-D4": 80.9, "ωB97M(2)": 79.0, "CCSD(T)": 85.7}], "agreement": {"margin": 4.0, "all methods": {"on_each_member's_sign": {"agree": 18, "disagree": 0}, "on_each_pair's_order": {"agree": 139, "disagree": 4, "too_close_to_tell": 10}}, "PBE0-D3(BJ) against ωB97M-V": {"on_each_member's_sign": {"agree": 18, "disagree": 0}, "on_each_pair's_order": {"agree": 142, "disagree": 1, "too_close_to_tell": 10}, "mean_difference": 5.66, "mean_absolute_difference_as_percent_of_the_mean_size": 4.2, "mean_absolute_difference_in_changes_between_members_as_percent_of_their_mean_size": 16.9}, "r²SCAN-D4 against ωB97M-V": {"on_each_member's_sign": {"agree": 18, "disagree": 0}, "on_each_pair's_order": {"agree": 144, "disagree": 1, "too_close_to_tell": 8}, "mean_difference": -0.122, "mean_absolute_difference_as_percent_of_the_mean_size": 2.2, "mean_absolute_difference_in_changes_between_members_as_percent_of_their_mean_size": 14.3}, "ωB97M(2) against ωB97M-V": {"on_each_member's_sign": {"agree": 18, "disagree": 0}, "on_each_pair's_order": {"agree": 144, "disagree": 0, "too_close_to_tell": 9}, "mean_difference": -2.99, "mean_absolute_difference_as_percent_of_the_mean_size": 2.0, "mean_absolute_difference_in_changes_between_members_as_percent_of_their_mean_size": 5.8}, "CCSD(T) against ωB97M-V": {"on_each_member's_sign": {"agree": 18, "disagree": 0}, "on_each_pair's_order": {"agree": 144, "disagree": 0, "too_close_to_tell": 9}, "mean_difference": -3.88, "mean_absolute_difference_as_percent_of_the_mean_size": 2.9, "mean_absolute_difference_in_changes_between_members_as_percent_of_their_mean_size": 8.1}}}, {"quantity": "the saddle point's enthalpy over the separate reactants at 298 K, in kJ/mol", "methods_and_checks": ["Single points, in Gaussian bases, on PBE0-D3(BJ) structures, with shared vibrational and spin–orbit terms. CCSD(T) is in a triple-zeta basis, with MP2's correction to quadruple zeta. A member may never have been made. The check that follows covers only the members that are marked as within it. A check on 9 measured activation energies (of β-hydride elimination from alkyls of B, Al and Ga, and of the decay of SiH4, Si2H6 and GeH4) missed its marks, as only 5 gave a saddle in PBE0. With ωB97M-V added for such saddles, 9 of the same cases give one, and ωB97M-V is off by a mean of 10 kJ/mol (6.3%), and most on Si2H6, whose saddle lies under its products. Its changes between like molecules are 83% off, and too few are clear for a verdict."], "members": [{"member": "SiEt(OMe)3 (X = Et)", "ωB97M-V": 345.9, "PBE0-D3(BJ)": 337.0, "r²SCAN-D4": 326.7, "ωB97M(2)": 350.8, "CCSD(T)": 350.4}, {"member": "Si(nPr)(OMe)3 (X = nPr, propyl)", "ωB97M-V": 321.2, "PBE0-D3(BJ)": 312.8, "r²SCAN-D4": 301.7, "ωB97M(2)": 326.2, "CCSD(T)": 327.7}, {"member": "Si(iPr)(OMe)3 (X = iPr, isopropyl)", "ωB97M-V": 344.8, "PBE0-D3(BJ)": 334.5, "r²SCAN-D4": 324.2, "ωB97M(2)": 349.8, "CCSD(T)": 349.9}, {"member": "Si(nBu)(OMe)3 (X = nBu, butyl)", "ωB97M-V": 319.2, "PBE0-D3(BJ)": 311.2, "r²SCAN-D4": 299.7, "ωB97M(2)": 324.1, "CCSD(T)": 325.9}, {"member": "Si(iBu)(OMe)3 (X = iBu, isobutyl)", "ωB97M-V": 300.6, "PBE0-D3(BJ)": 292.1, "r²SCAN-D4": 279.8, "ωB97M(2)": 304.9, "CCSD(T)": 308.3}, {"member": "Si(tBu)(OMe)3 (X = tBu, tert-butyl)", "ωB97M-V": 340.5, "PBE0-D3(BJ)": 328.3, "r²SCAN-D4": 318.3, "ωB97M(2)": 345.4, "CCSD(T)": 345.4}, {"member": "Si(vinyl)(OMe)3 (X = vinyl, vinyl)", "ωB97M-V": 374.3, "PBE0-D3(BJ)": 373.0, "r²SCAN-D4": 363.1, "ωB97M(2)": 379.4, "CCSD(T)": 381.8}, {"member": "Si(NHMe)(OMe)3 (X = NHMe, methylamido)", "ωB97M-V": 327.8, "PBE0-D3(BJ)": 320.6, "r²SCAN-D4": 309.4, "ωB97M(2)": 331.0, "CCSD(T)": 331.7}, {"member": "Si(NHEt)(OMe)3 (X = NHEt, ethylamido)", "ωB97M-V": 314.4, "PBE0-D3(BJ)": 307.0, "r²SCAN-D4": 296.7, "ωB97M(2)": 317.9, "CCSD(T)": 321.2}, {"member": "Si(NHiPr)(OMe)3 (X = NHiPr, isopropylamido)", "ωB97M-V": 299.1, "PBE0-D3(BJ)": 291.8, "r²SCAN-D4": 282.0, "ωB97M(2)": 303.3, "CCSD(T)": 308.0}, {"member": "Si(NMe2)(OMe)3 (X = NMe2, dimethylamido)", "note": "In PBE0-D3(BJ), the saddle keeps 1 stray imaginary mode, of up to 48i cm⁻¹, which pushing the atoms that way didn't remove.", "ωB97M-V": 329.7, "PBE0-D3(BJ)": 319.9, "r²SCAN-D4": 310.3, "ωB97M(2)": 332.1, "CCSD(T)": 332.8}, {"member": "Si(NEtMe)(OMe)3 (X = NEtMe, ethylmethylamido)", "ωB97M-V": 303.2, "PBE0-D3(BJ)": 295.2, "r²SCAN-D4": 283.6, "ωB97M(2)": 306.0, "CCSD(T)": 309.0}, {"member": "Si(NEt2)(OMe)3 (X = NEt2, diethylamido)", "ωB97M-V": 300.9, "PBE0-D3(BJ)": 294.6, "r²SCAN-D4": 282.2, "ωB97M(2)": 303.5, "CCSD(T)": 306.6}, {"member": "Si(NiPr2)(OMe)3 (X = NiPr2, diisopropylamido)", "ωB97M-V": 285.6, "PBE0-D3(BJ)": 274.9, "r²SCAN-D4": 263.6, "ωB97M(2)": 287.5, "CCSD(T)": 291.5}, {"member": "Si(OMe)4 (X = OMe, methoxo)", "ωB97M-V": 320.6, "PBE0-D3(BJ)": 310.5, "r²SCAN-D4": 305.2, "ωB97M(2)": 323.9, "CCSD(T)": 327.9}, {"member": "Si(OMe)3(OEt) (X = OEt, ethoxo)", "ωB97M-V": 302.0, "PBE0-D3(BJ)": 292.5, "r²SCAN-D4": 286.0, "ωB97M(2)": 305.0, "CCSD(T)": 310.0}, {"member": "Si(OMe)3(OiPr) (X = OiPr, isopropoxo)", "ωB97M-V": 288.9, "PBE0-D3(BJ)": 280.4, "r²SCAN-D4": 270.3, "ωB97M(2)": 292.4, "CCSD(T)": 298.8}, {"member": "Si(OMe)3(O2CH) (X = O2CH, formato)", "ωB97M-V": 229.9, "PBE0-D3(BJ)": 215.2, "r²SCAN-D4": 204.7, "ωB97M(2)": 229.2, "CCSD(T)": 236.1}], "agreement": {"margin": 4.0, "all methods": {"on_each_member's_sign": {"agree": 18, "disagree": 0}, "on_each_pair's_order": {"agree": 133, "disagree": 0, "too_close_to_tell": 20}}, "PBE0-D3(BJ) against ωB97M-V": {"on_each_member's_sign": {"agree": 18, "disagree": 0}, "on_each_pair's_order": {"agree": 136, "disagree": 0, "too_close_to_tell": 17}, "mean_difference": -8.73, "mean_absolute_difference_as_percent_of_the_mean_size": 2.8, "mean_absolute_difference_in_changes_between_members_as_percent_of_their_mean_size": 8.6}, "r²SCAN-D4 against ωB97M-V": {"on_each_member's_sign": {"agree": 18, "disagree": 0}, "on_each_pair's_order": {"agree": 136, "disagree": 0, "too_close_to_tell": 17}, "mean_difference": -19.0, "mean_absolute_difference_as_percent_of_the_mean_size": 6.0, "mean_absolute_difference_in_changes_between_members_as_percent_of_their_mean_size": 9.7}, "ωB97M(2) against ωB97M-V": {"on_each_member's_sign": {"agree": 18, "disagree": 0}, "on_each_pair's_order": {"agree": 137, "disagree": 0, "too_close_to_tell": 16}, "mean_difference": 3.54, "mean_absolute_difference_as_percent_of_the_mean_size": 1.2, "mean_absolute_difference_in_changes_between_members_as_percent_of_their_mean_size": 4.8}, "CCSD(T) against ωB97M-V": {"on_each_member's_sign": {"agree": 18, "disagree": 0}, "on_each_pair's_order": {"agree": 135, "disagree": 0, "too_close_to_tell": 18}, "mean_difference": 6.36, "mean_absolute_difference_as_percent_of_the_mean_size": 2.0, "mean_absolute_difference_in_changes_between_members_as_percent_of_their_mean_size": 6.0}}}]}